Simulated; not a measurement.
{"material": "amorphous Ga₀.₆Y₀.₄O₁.₅ on SiGe", "family": "amorphous insulators on silicon, germanium and other cubic channels", "design": {"channel": "SiGe", "host": "Ga", "guest": "Y", "share": 0.4, "nitrogen": 0}, "what": "one periodic stack of amorphous Ga₀.₆Y₀.₄O₁.₅ and SiGe(001), with two interfaces", "formula": "Ga31Y21Ge44O94Si44", "method": "A stack is periodic, with two abrupt interfaces on SiGe(001), and has no native oxide, interlayer, hydrogen or fixed charge. The insulator has just enough extra anions to take the electrons of the faces' cut bonds. The channel is an unstrained, ordered cell of eight atoms, and not a random alloy. The insulator was melted and quenched between the faces by the learned potential PET-MAD, with every mass set to 25 u, under restraints that keep the channel whole, its back bonds free of anions, the anions apart and the film unpolarised. Then r²SCAN relaxed it for up to about eight steps at one k-point, with the channel's inner planes held, and lined up the two sides by the potentials at their atoms. The insulator's edges are medians over 6 cells of the glass alone, which PET-MAD quenched and r²SCAN relaxed. They are from PBE0 with 1/ε∞ of exact exchange, in one snapshot of PET-MAD's zero-point and 300 K vibrations. The channel's edges are HSE06's at r²SCAN's lattice, with the valence edge raised as spin–orbit coupling raises r²SCAN's. The code is our DFT code, but for the channel's lattice and spin–orbit shift and the glass's ε∞, which are VASP's.", "check_against_measurements": {"summary": "This method failed its check, against internal photoemission from one group on 12 channels and photoemission from seven groups on silicon. Between channels, a change in the insulator's conduction edge over the channel's valence edge was 0.68 eV off (root mean square), where 0.5 was allowed and predicting no change gives 0.70. A change of insulator was 0.69 eV off for electrons, against 0.64, and 0.87 for holes, against 0.92. Without silica, both were about twice as far off as predicting no change. Against internal photoemission, the conduction edges of insulators other than silica lay 0.5 eV too low on silicon, on average, and 0.5 eV too high on germanium. Barriers for holes were 0.7 eV too high on average, and Al₂O₃'s and HfO₂'s on silicon 0.9 to 2.3 eV too high. Nine of the alloy channels weren't compared, SiGe among them. The channel's gap, which the barrier for electrons subtracts, is unchecked, as are the density, the permittivity and the bonds.", "properties": {}}, "caveats": ["The potential feels no long-range field, and it sets where the ions near the interface end up, and so the interface's dipole. Melting eight pairs again in r²SCAN moved their mean barriers by up to 0.7 eV, and the standard errors leave that out.", "A stack has a gap if r²SCAN gives it over 0.3 eV at its one k-point. The others are averaged in, and the mean is unsound if they are the majority.", "By our own rule, a cell is partly crystallised if its cations' strongest Bragg peak is over half a perfect crystal's. Glassy ones have 0.15 to 0.4 of it, and some lie between.", "The hybrid's gaps of these glasses can miss those of real films by about 2 eV either way. Silica's is 9.9 eV against a measured 8.9 (Afanas'ev and Stesmans, 2000)."], "this_stack": {"electron_barrier_ev": 0.39, "hole_barrier_ev": 4.038, "r2scan_gap_at_one_k_point_ev": 0.903}, "mean_of_all_stacks": {"electron_barrier_ev": 0.778, "hole_barrier_ev": 3.65, "percent_with_a_gap": 100.0}, "partly_crystallised": false, "strongest_bragg_peak_of_the_cations": 0.283, "mean_atom_of_the_channel_faces": {"bonds_to_insulator_anions": 2.062, "bonds_to_insulator_cations": 0.062, "bonds_along_the_face": 0.0, "share_with_under_four_bonds": 0.0}, "largest_force_left_ev_angstrom": 0.052, "quench_ps": 13.8, "structure_from_learned_potential": {"lattice_angstrom": [[11.106, 0.0, 0.0], [0.0, 11.106, 0.0], [0.0, 0.0, 32.368]], "sites_fractional": [["Si", 0.026, 0.0189, 0.4301], ["Ge", 0.2332, 0.2356, 0.4315], ["Si", 0.986, 0.4843, 0.4327], ["Ge", 0.273, 0.7543, 0.4309], ["Si", 0.4672, 0.9816, 0.4261], ["Ge", 0.781, 0.2632, 0.4262], ["Si", 0.5314, 0.5104, 0.4343], ["Ge", 0.7361, 0.7448, 0.4282], ["Si", 0.1192, 0.3763, 0.3882], ["Ge", 0.3704, 0.1259, 0.3844], ["Si", 0.124, 0.8712, 0.3892], ["Ge", 0.3903, 0.6146, 0.3886], ["Si", 0.6267, 0.3747, 0.388], ["Ge", 0.894, 0.1225, 0.3836], ["Si", 0.6168, 0.8807, 0.386], ["Ge", 0.8824, 0.6236, 0.3883], ["Si", 0.0077, 0.2544, 0.342], ["Ge", 0.2433, 0.9971, 0.3432], ["Si", 0.0039, 0.7494, 0.3449], ["Ge", 0.2485, 0.5002, 0.3456], ["Si", 0.5038, 0.25, 0.3446], ["Ge", 0.7488, 0.003, 0.3442], ["Si", 0.5031, 0.7485, 0.3436], ["Ge", 0.7483, 0.502, 0.3442], ["Si", 0.1223, 0.125, 0.3002], ["Ge", 0.3778, 0.375, 0.3002], ["Si", 0.1223, 0.625, 0.3002], ["Ge", 0.3778, 0.875, 0.3002], ["Si", 0.6223, 0.125, 0.3002], ["Ge", 0.8778, 0.375, 0.3002], ["Si", 0.6223, 0.625, 0.3002], ["Ge", 0.8778, 0.875, 0.3002], ["Si", 0.0027, 0.0, 0.2573], ["Ge", 0.2472, 0.25, 0.2573], ["Si", 0.0027, 0.5, 0.2573], ["Ge", 0.2472, 0.75, 0.2573], ["Si", 0.5027, 0.0, 0.2573], ["Ge", 0.7472, 0.25, 0.2573], ["Si", 0.5027, 0.5, 0.2573], ["Ge", 0.7472, 0.75, 0.2573], ["Si", 0.1223, 0.375, 0.2144], ["Ge", 0.3778, 0.125, 0.2144], ["Si", 0.1223, 0.875, 0.2144], ["Ge", 0.3778, 0.625, 0.2144], ["Si", 0.6223, 0.375, 0.2144], ["Ge", 0.8778, 0.125, 0.2144], ["Si", 0.6223, 0.875, 0.2144], ["Ge", 0.8778, 0.625, 0.2144], ["Si", 0.0027, 0.25, 0.1716], ["Ge", 0.2472, 0.0, 0.1716], ["Si", 0.0027, 0.75, 0.1716], ["Ge", 0.2472, 0.5, 0.1716], ["Si", 0.5027, 0.25, 0.1716], ["Ge", 0.7472, 0.0, 0.1716], ["Si", 0.5027, 0.75, 0.1716], ["Ge", 0.7472, 0.5, 0.1716], ["Si", 0.1223, 0.125, 0.1287], ["Ge", 0.3778, 0.375, 0.1287], ["Si", 0.1223, 0.625, 0.1287], ["Ge", 0.3778, 0.875, 0.1287], ["Si", 0.6223, 0.125, 0.1287], ["Ge", 0.8778, 0.375, 0.1287], ["Si", 0.6223, 0.625, 0.1287], ["Ge", 0.8778, 0.875, 0.1287], ["Si", 0.0098, 0.9944, 0.0847], ["Ge", 0.2491, 0.2495, 0.0848], ["Si", 0.0033, 0.5057, 0.085], ["Ge", 0.2456, 0.7516, 0.0842], ["Si", 0.4979, 0.0066, 0.0868], ["Ge", 0.7571, 0.2385, 0.0868], ["Si", 0.5043, 0.5009, 0.0862], ["Ge", 0.7505, 0.7511, 0.0825], ["Si", 0.1273, 0.3819, 0.0436], ["Ge", 0.379, 0.1283, 0.0408], ["Si", 0.1099, 0.8615, 0.0394], ["Ge", 0.3871, 0.6294, 0.0421], ["Si", 0.6236, 0.3635, 0.0495], ["Ge", 0.8905, 0.1193, 0.0399], ["Si", 0.6193, 0.8873, 0.0446], ["Ge", 0.891, 0.6323, 0.0374], ["Si", 0.9991, 0.2692, 0.0012], ["Ge", 0.261, 0.9798, 0.0007], ["Si", 0.0073, 0.6766, 0.974], ["Ge", 0.2422, 0.5208, 0.999], ["Si", 0.5221, 0.2436, 0.0014], ["Ge", 0.7224, 0.0281, 0.9983], ["Si", 0.4824, 0.7851, 0.0024], ["Ge", 0.7716, 0.465, 0.0098], ["O", 0.0632, 0.2501, 0.6214], ["Ga", 0.0394, 0.2617, 0.6784], ["Ga", 0.7669, 0.963, 0.7922], ["O", 0.3818, 0.8777, 0.984], ["Ga", 0.454, 0.0269, 0.5181], ["Ga", 0.7621, 0.6727, 0.8529], ["Ga", 0.9629, 0.1281, 0.594], ["O", 0.3405, 0.9131, 0.5321], ["O", 0.9019, 0.8962, 0.7613], ["O", 0.9975, 0.4475, 0.5597], ["O", 0.052, 0.2496, 0.9554], ["O", 0.3371, 0.2611, 0.8902], ["Y", 0.7999, 0.0249, 0.5054], ["O", 0.9453, 0.6933, 0.6639], ["O", 0.4126, 0.1597, 0.549], ["O", 0.4816, 0.6653, 0.6559], ["Ga", 0.423, 0.1325, 0.6052], ["O", 0.5536, 0.6256, 0.7515], ["Y", 0.1696, 0.6239, 0.9057], ["O", 0.5391, 0.9359, 0.7112], ["O", 0.0847, 0.3557, 0.8746], ["Y", 0.6209, 0.59, 0.9214], ["Ga", 0.2851, 0.7408, 0.7759], ["Y", 0.4033, 0.3503, 0.5264], ["O", 0.7433, 0.7572, 0.9083], ["O", 0.7824, 0.0022, 0.8464], ["Ga", 0.1122, 0.3945, 0.5956], ["Ga", 0.9775, 0.0116, 0.7267], ["Ga", 0.7494, 0.3985, 0.8362], ["Y", 0.3599, 0.5512, 0.6098], ["O", 0.499, 0.4747, 0.5756], ["O", 0.0426, 0.5456, 0.4729], ["O", 0.9625, 0.1263, 0.8011], ["O", 0.3973, 0.7223, 0.8156], ["O", 0.4968, 0.9134, 0.8889], ["O", 0.8826, 0.3854, 0.4486], ["Ga", 0.2676, 0.9899, 0.8144], ["O", 0.4852, 0.4556, 0.4765], ["O", 0.0492, 0.7285, 0.5833], ["O", 0.2674, 0.0266, 0.8682], ["O", 0.0489, 0.9873, 0.6009], ["O", 0.8862, 0.6517, 0.7476], ["Ga", 0.968, 0.2699, 0.7756], ["Y", 0.0236, 0.7214, 0.7969], ["O", 0.9992, 0.7979, 0.9472], ["O", 0.6913, 0.0731, 0.756], ["O", 0.3821, 0.7641, 0.7284], ["O", 0.0889, 0.3824, 0.7779], ["O", 0.9893, 0.4156, 0.6885], ["Ga", 0.2193, 0.1346, 0.7377], ["O", 0.8839, 0.3565, 0.9899], ["O", 0.8973, 0.7642, 0.8451], ["O", 0.1707, 0.6415, 0.7535], ["Y", 0.3197, 0.9124, 0.6844], ["Y", 0.4956, 0.5462, 0.8244], ["Ga", 0.5025, 0.0561, 0.753], ["O", 0.4664, 0.3334, 0.9682], ["Y", 0.1244, 0.5906, 0.5317], ["Y", 0.8478, 0.351, 0.5211], ["O", 0.4364, 0.9729, 0.8], ["O", 0.386, 0.2742, 0.629], ["O", 0.7788, 0.5157, 0.879], ["O", 0.7389, 0.5347, 0.5316], ["Y", 0.9093, 0.8521, 0.6139], ["Ga", 0.3255, 0.9235, 0.9091], ["Ga", 0.6349, 0.7222, 0.6475], ["O", 0.2452, 0.1445, 0.793], ["Y", 0.6691, 0.2846, 0.7529], ["O", 0.1257, 0.1169, 0.4447], ["O", 0.6069, 0.9832, 0.533], ["O", 0.8275, 0.347, 0.7869], ["O", 0.5044, 0.0609, 0.4655], ["Ga", 0.7073, 0.2358, 0.6068], ["O", 0.1166, 0.5954, 0.8402], ["O", 0.6422, 0.8431, 0.7915], ["O", 0.2574, 0.701, 0.4839], ["O", 0.3843, 0.8694, 0.4425], ["O", 0.1942, 0.2699, 0.7049], ["O", 0.7268, 0.3881, 0.6277], ["O", 0.2705, 0.775, 0.9033], ["Y", 0.1573, 0.1716, 0.9036], ["O", 0.7184, 0.5636, 0.8082], ["O", 0.8207, 0.2783, 0.8704], ["O", 0.2096, 0.7826, 0.6485], ["O", 0.885, 0.9331, 0.6834], ["O", 0.359, 0.4753, 0.7013], ["O", 0.7286, 0.4818, 0.9583], ["O", 0.1602, 0.5163, 0.6369], ["Ga", 0.6215, 0.8639, 0.9233], ["O", 0.9099, 0.1709, 0.5432], ["Ga", 0.8868, 0.1352, 0.8521], ["O", 0.3202, 0.428, 0.8165], ["O", 0.6749, 0.8769, 0.6328], ["O", 0.5553, 0.7453, 0.9604], ["Ga", 0.1526, 0.4337, 0.8295], ["O", 0.8141, 0.9407, 0.567], ["O", 0.7028, 0.7382, 0.7031], ["O", 0.4798, 0.4892, 0.8909], ["O", 0.5949, 0.1027, 0.6138], ["O", 0.7237, 0.6189, 0.6173], ["O", 0.2449, 0.4393, 0.5621], ["O", 0.8278, 0.1374, 0.6299], ["Ga", 0.8698, 0.7811, 0.711], ["Y", 0.696, 0.0456, 0.6789], ["Y", 0.2156, 0.8818, 0.5863], ["O", 0.6095, 0.2153, 0.6913], ["O", 0.5899, 0.696, 0.8575], ["Y", 0.1578, 0.473, 0.7207], ["O", 0.9434, 0.9659, 0.4658], ["O", 0.1396, 0.001, 0.7163], ["O", 0.9908, 0.5679, 0.9395], ["O", 0.5905, 0.3589, 0.8183], ["Y", 0.8941, 0.8944, 0.9012], ["O", 0.6195, 0.1468, 0.9836], ["O", 0.2824, 0.2899, 0.4782], ["O", 0.9551, 0.1797, 0.7203], ["Ga", 0.73, 0.5832, 0.7531], ["O", 0.2713, 0.4844, 0.945], ["O", 0.7373, 0.9651, 0.9469], ["O", 0.3649, 0.0872, 0.7137], ["O", 0.7594, 0.2042, 0.476], ["Y", 0.8264, 0.5061, 0.6667], ["O", 0.7093, 0.4587, 0.7174], ["O", 0.3487, 0.9913, 0.6229], ["Ga", 0.0939, 0.6701, 0.6361], ["Ga", 0.5117, 0.8374, 0.8344], ["Ga", 0.5728, 0.7971, 0.7415], ["Ga", 0.6648, 0.6618, 0.5068], ["Y", 0.4195, 0.2779, 0.6922], ["O", 0.2461, 0.0284, 0.948], ["O", 0.6323, 0.6175, 0.4471], ["Y", 0.4031, 0.2556, 0.8258], ["O", 0.5315, 0.7176, 0.5308], ["O", 0.1818, 0.8615, 0.7943], ["O", 0.7526, 0.7869, 0.4811], ["Y", 0.9115, 0.3983, 0.918], ["O", 0.2889, 0.69, 0.5667], ["O", 0.152, 0.6523, 0.9848], ["O", 0.9892, 0.068, 0.8905], ["Ga", 0.4409, 0.6126, 0.7087], ["Ga", 0.664, 0.4801, 0.581], ["Ga", 0.3894, 0.3839, 0.9218], ["O", 0.4813, 0.2215, 0.7631], ["Ga", 0.378, 0.7522, 0.5212], ["Ga", 0.657, 0.9642, 0.5847], ["O", 0.6852, 0.3079, 0.5564]]}, "structure_after_r2scan": {"lattice_angstrom": [[11.106, 0.0, 0.0], [0.0, 11.106, 0.0], [0.0, 0.0, 32.368]], "sites_fractional": [["Si", 0.0199, 0.0179, 0.4297], ["Ge", 0.226, 0.2314, 0.4306], ["Si", 0.9798, 0.4819, 0.4313], ["Ge", 0.2684, 0.7576, 0.4289], ["Si", 0.4649, 0.9798, 0.4252], ["Ge", 0.775, 0.2631, 0.4255], ["Si", 0.5238, 0.5077, 0.4328], ["Ge", 0.7306, 0.7409, 0.428], ["Si", 0.116, 0.3735, 0.3883], ["Ge", 0.3671, 0.125, 0.3845], ["Si", 0.1196, 0.8714, 0.3889], ["Ge", 0.3845, 0.6154, 0.3882], ["Si", 0.622, 0.3717, 0.3878], ["Ge", 0.8888, 0.1231, 0.3836], ["Si", 0.6154, 0.8784, 0.3863], ["Ge", 0.879, 0.6248, 0.3882], ["Si", 0.0049, 0.2527, 0.3417], ["Ge", 0.2413, 0.9957, 0.3428], ["Si", 0.0022, 0.7491, 0.3442], ["Ge", 0.2457, 0.4977, 0.3449], ["Si", 0.5006, 0.2479, 0.3439], ["Ge", 0.747, 0.0006, 0.3437], ["Si", 0.5008, 0.7472, 0.3433], ["Ge", 0.746, 0.4997, 0.3441], ["Si", 0.1223, 0.125, 0.3002], ["Ge", 0.3778, 0.375, 0.3002], ["Si", 0.1223, 0.625, 0.3002], ["Ge", 0.3778, 0.875, 0.3002], ["Si", 0.6223, 0.125, 0.3002], ["Ge", 0.8778, 0.375, 0.3002], ["Si", 0.6223, 0.625, 0.3002], ["Ge", 0.8778, 0.875, 0.3002], ["Si", 0.0027, 0.0, 0.2573], ["Ge", 0.2472, 0.25, 0.2573], ["Si", 0.0027, 0.5, 0.2573], ["Ge", 0.2472, 0.75, 0.2573], ["Si", 0.5027, 0.0, 0.2573], ["Ge", 0.7472, 0.25, 0.2573], ["Si", 0.5027, 0.5, 0.2573], ["Ge", 0.7472, 0.75, 0.2573], ["Si", 0.1223, 0.375, 0.2144], ["Ge", 0.3778, 0.125, 0.2144], ["Si", 0.1223, 0.875, 0.2144], ["Ge", 0.3778, 0.625, 0.2144], ["Si", 0.6223, 0.375, 0.2144], ["Ge", 0.8778, 0.125, 0.2144], ["Si", 0.6223, 0.875, 0.2144], ["Ge", 0.8778, 0.625, 0.2144], ["Si", 0.0027, 0.25, 0.1716], ["Ge", 0.2472, 0.0, 0.1716], ["Si", 0.0027, 0.75, 0.1716], ["Ge", 0.2472, 0.5, 0.1716], ["Si", 0.5027, 0.25, 0.1716], ["Ge", 0.7472, 0.0, 0.1716], ["Si", 0.5027, 0.75, 0.1716], ["Ge", 0.7472, 0.5, 0.1716], ["Si", 0.1223, 0.125, 0.1287], ["Ge", 0.3778, 0.375, 0.1287], ["Si", 0.1223, 0.625, 0.1287], ["Ge", 0.3778, 0.875, 0.1287], ["Si", 0.6223, 0.125, 0.1287], ["Ge", 0.8778, 0.375, 0.1287], ["Si", 0.6223, 0.625, 0.1287], ["Ge", 0.8778, 0.875, 0.1287], ["Si", 0.0093, 0.9934, 0.0848], ["Ge", 0.249, 0.2492, 0.0852], ["Si", 0.0025, 0.5054, 0.0847], ["Ge", 0.2434, 0.7525, 0.0839], ["Si", 0.4967, 0.0069, 0.0867], ["Ge", 0.7553, 0.2388, 0.0869], ["Si", 0.503, 0.5001, 0.0864], ["Ge", 0.7501, 0.7512, 0.0829], ["Si", 0.1232, 0.3764, 0.0435], ["Ge", 0.3751, 0.1264, 0.0401], ["Si", 0.1016, 0.8569, 0.0384], ["Ge", 0.3827, 0.6242, 0.0416], ["Si", 0.6192, 0.3614, 0.0494], ["Ge", 0.8848, 0.1142, 0.0401], ["Si", 0.6153, 0.8827, 0.0447], ["Ge", 0.8854, 0.6298, 0.0369], ["Si", 0.9909, 0.2648, 0.0021], ["Ge", 0.2556, 0.975, 0.0018], ["Si", 0.0013, 0.6676, 0.9745], ["Ge", 0.2356, 0.5154, 0.9992], ["Si", 0.5194, 0.2409, 0.0018], ["Ge", 0.7153, 0.0231, 0.9984], ["Si", 0.477, 0.7809, 0.003], ["Ge", 0.7658, 0.4622, 0.0103], ["O", 0.0529, 0.2512, 0.6207], ["Ga", 0.0263, 0.2577, 0.6775], ["Ga", 0.7541, 0.9547, 0.7919], ["O", 0.3765, 0.8732, 0.9845], ["Ga", 0.4472, 0.0282, 0.5164], ["Ga", 0.7492, 0.6635, 0.853], ["Ga", 0.953, 0.1283, 0.5933], ["O", 0.3324, 0.916, 0.5314], ["O", 0.8887, 0.8889, 0.7605], ["O", 0.9874, 0.4509, 0.5604], ["O", 0.0415, 0.2412, 0.956], ["O", 0.3249, 0.2543, 0.8906], ["Y", 0.7935, 0.0295, 0.5047], ["O", 0.935, 0.6921, 0.6638], ["O", 0.4078, 0.1601, 0.5483], ["O", 0.4695, 0.6615, 0.6549], ["Ga", 0.4143, 0.1285, 0.6041], ["O", 0.5443, 0.6203, 0.7499], ["Y", 0.1578, 0.6234, 0.9067], ["O", 0.5268, 0.9296, 0.7107], ["O", 0.0714, 0.3433, 0.8738], ["Y", 0.6089, 0.5811, 0.9222], ["Ga", 0.2728, 0.7344, 0.7748], ["Y", 0.3919, 0.3501, 0.5246], ["O", 0.7326, 0.7487, 0.9077], ["O", 0.7708, 0.9938, 0.8459], ["Ga", 0.1033, 0.3958, 0.5953], ["Ga", 0.9631, 0.007, 0.7266], ["Ga", 0.7358, 0.3883, 0.8368], ["Y", 0.3486, 0.5578, 0.6064], ["O", 0.4882, 0.4705, 0.5757], ["O", 0.0329, 0.538, 0.4732], ["O", 0.9488, 0.1191, 0.8002], ["O", 0.3856, 0.7128, 0.8141], ["O", 0.4886, 0.9054, 0.8884], ["O", 0.8743, 0.3856, 0.4473], ["Ga", 0.2545, 0.9823, 0.8141], ["O", 0.4768, 0.4556, 0.4756], ["O", 0.0365, 0.7302, 0.5832], ["O", 0.2581, 0.0207, 0.8678], ["O", 0.0393, 0.9883, 0.6013], ["O", 0.8713, 0.6455, 0.747], ["Ga", 0.9553, 0.2636, 0.7752], ["Y", 0.0109, 0.713, 0.7966], ["O", 0.9986, 0.7799, 0.9423], ["O", 0.6794, 0.065, 0.7556], ["O", 0.3688, 0.7568, 0.7272], ["O", 0.0744, 0.3779, 0.7779], ["O", 0.9774, 0.4119, 0.6878], ["Ga", 0.2055, 0.1266, 0.7372], ["O", 0.8764, 0.3522, 0.9907], ["O", 0.8837, 0.7553, 0.8441], ["O", 0.1572, 0.6345, 0.7534], ["Y", 0.3086, 0.9069, 0.6831], ["Y", 0.4818, 0.5369, 0.8249], ["Ga", 0.488, 0.0481, 0.7525], ["O", 0.4638, 0.3301, 0.9677], ["Y", 0.1112, 0.5934, 0.5305], ["Y", 0.8422, 0.3537, 0.52], ["O", 0.4225, 0.9627, 0.7991], ["O", 0.3709, 0.2645, 0.6298], ["O", 0.7658, 0.5064, 0.8791], ["O", 0.7277, 0.5329, 0.5316], ["Y", 0.8996, 0.8535, 0.6137], ["Ga", 0.3172, 0.9188, 0.9093], ["Ga", 0.6231, 0.7197, 0.646], ["O", 0.2315, 0.1366, 0.7925], ["Y", 0.656, 0.275, 0.753], ["O", 0.1219, 0.1122, 0.4454], ["O", 0.5984, 0.9799, 0.5319], ["O", 0.8139, 0.3384, 0.7872], ["O", 0.5, 0.062, 0.4645], ["Ga", 0.6988, 0.2351, 0.6076], ["O", 0.1013, 0.5874, 0.8411], ["O", 0.6297, 0.8353, 0.791], ["O", 0.2458, 0.7038, 0.4816], ["O", 0.3811, 0.8693, 0.4432], ["O", 0.1804, 0.2633, 0.705], ["O", 0.7093, 0.3865, 0.6296], ["O", 0.2669, 0.769, 0.9019], ["Y", 0.1451, 0.1638, 0.9042], ["O", 0.7052, 0.5543, 0.8084], ["O", 0.808, 0.2684, 0.8707], ["O", 0.2, 0.7817, 0.6466], ["O", 0.8717, 0.9297, 0.6831], ["O", 0.3471, 0.4682, 0.7034], ["O", 0.7226, 0.4775, 0.9584], ["O", 0.152, 0.5177, 0.6363], ["Ga", 0.6131, 0.8571, 0.9231], ["O", 0.9049, 0.174, 0.5425], ["Ga", 0.8754, 0.1264, 0.8519], ["O", 0.3061, 0.42, 0.8169], ["O", 0.6623, 0.8743, 0.6311], ["O", 0.548, 0.7399, 0.9605], ["Ga", 0.1385, 0.4265, 0.8301], ["O", 0.8071, 0.9484, 0.5674], ["O", 0.691, 0.7365, 0.7012], ["O", 0.4688, 0.481, 0.8905], ["O", 0.5869, 0.1011, 0.6132], ["O", 0.7127, 0.6155, 0.6168], ["O", 0.2346, 0.4411, 0.5612], ["O", 0.8204, 0.1386, 0.6307], ["Ga", 0.857, 0.7763, 0.7105], ["Y", 0.6838, 0.0398, 0.6783], ["Y", 0.2052, 0.8836, 0.5845], ["O", 0.5956, 0.2072, 0.6915], ["O", 0.5769, 0.687, 0.8575], ["Y", 0.1461, 0.4668, 0.7206], ["O", 0.9371, 0.9677, 0.4663], ["O", 0.1253, 0.9936, 0.7161], ["O", 0.9849, 0.5532, 0.9418], ["O", 0.5767, 0.3493, 0.8185], ["Y", 0.8844, 0.8842, 0.9009], ["O", 0.6156, 0.1434, 0.9831], ["O", 0.2747, 0.2846, 0.4779], ["O", 0.9424, 0.1755, 0.7197], ["Ga", 0.7182, 0.573, 0.7536], ["O", 0.2625, 0.4794, 0.9448], ["O", 0.7302, 0.957, 0.9469], ["O", 0.3511, 0.0806, 0.7133], ["O", 0.7526, 0.2065, 0.4759], ["Y", 0.8139, 0.5037, 0.6669], ["O", 0.6986, 0.4497, 0.7177], ["O", 0.3405, 0.9867, 0.6218], ["Ga", 0.0826, 0.6696, 0.6355], ["Ga", 0.499, 0.8273, 0.8341], ["Ga", 0.5624, 0.7906, 0.7406], ["Ga", 0.6514, 0.6569, 0.5054], ["Y", 0.406, 0.2726, 0.6922], ["O", 0.2392, 0.0219, 0.9482], ["O", 0.6255, 0.6139, 0.4462], ["Y", 0.389, 0.2472, 0.8264], ["O", 0.5172, 0.7118, 0.5295], ["O", 0.169, 0.8528, 0.7945], ["O", 0.7456, 0.7803, 0.4813], ["Y", 0.8991, 0.3907, 0.9192], ["O", 0.2758, 0.6938, 0.5641], ["O", 0.1471, 0.6468, 0.9848], ["O", 0.9793, 0.0576, 0.8894], ["Ga", 0.4297, 0.6062, 0.7076], ["Ga", 0.6532, 0.4764, 0.5807], ["Ga", 0.3792, 0.3765, 0.9223], ["O", 0.4685, 0.2123, 0.7636], ["Ga", 0.3667, 0.7559, 0.5182], ["Ga", 0.648, 0.9637, 0.5834], ["O", 0.6833, 0.3077, 0.5572]]}, "definitions": "The barrier for holes is the channel's valence edge less the insulator's, and that for electrons is the insulator's conduction edge less the channel's. By our own rule, the glass's valence edge passes over one filled level for every 20 anions, which in oxides usually puts it 0.2 to 0.7 eV under the highest, and with nitrogen can put it further. Its conduction edge passes over up to as many empty levels that are spread over fewer than ten atoms.", "run_times": ["r²SCAN and HSE06 on the channel's crystal in our DFT code (8 atoms): 40 s on 16 vCPUs (AMD EPYC).", "melt, quench and vibrations of the glass with PET-MAD, 6 runs (110 atoms): 1,584 to 2,793 s each on 4 vCPUs (AMD EPYC).", "r²SCAN relaxation of the glass in our DFT code, 6 runs (110 atoms): 148 to 642 s each on 16 vCPUs (AMD EPYC).", "levels of the glass in our DFT code, once with HSE06 and twice with dielectric-dependent PBE0, 6 runs (110 atoms): 291 to 576 s each on 16 vCPUs (AMD EPYC).", "melt and quench of the insulator on the channel with PET-MAD, 10 runs (234 atoms): 599 to 1,434 s each on 16 vCPUs (AMD EPYC, Intel Xeon).", "r²SCAN relaxation of the stack in our DFT code, 10 runs (234 atoms): 164 to 559 s each on 16 vCPUs (AMD EPYC, Intel Xeon)."]}